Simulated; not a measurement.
{"formula": "SrHfS3", "space_group": "C2/m", "property": "effective masses", "method": {"name": "r²SCAN without spin–orbit coupling or phonons, as the bare bands' conductivity masses, averaged over each edge's carriers at 300 K", "program": "The DFT code and BoltzTraP2 26.3.1", "known_error": "In our tests against HSE06 with spin–orbit coupling, r²SCAN's mean masses were 8% off for the electrons of 12 semiconductors and 13% off for the holes of nine, which were mostly too light."}, "notes": ["A carrier's mass is the harmonic mean over directions.", "The distance to the next band is the least at one k-point, among the states within 0.1 eV of the edge.", "Coordinates of k are in the reciprocal axes of the conventional cell.", "The remaining notes are on the crystal's structure and ground state.", "The gap in r²SCAN is typically 20 to 30% too narrow, by our tests."], "caution": "The crystal's structure or ground state is in some doubt; see the notes after the results.", "structure": {"cell": {"a": 15.053, "b": 3.783, "c": 8.58, "beta": 93.17}, "sites": [["Sr", "4i", 0.1065, 0, 0.4077], ["Hf", "4i", 0.3167, 0, 0.1611], ["S", "4i", 0.1498, 0, 0.0258], ["S", "4i", 0.2487, 0, 0.6739], ["S", "4i", 0.4537, 0, 0.3218]], "relaxed_in": "r²SCAN", "starting_structure": "a calculated one from the Alexandria database"}, "values": {"electron_mass_mₑ": 0.78, "electron_masses_by_direction_mₑ": {"along b": 0.35, "at 2° from the normal to the ab plane": 1.2, "at 2° from a": 6.4}, "electron_density_of_states_mass_mₑ": 1.3, "effective_density_of_conduction_states_at_300_K_per_cm3": 3.5e+19, "conduction_bottom_at": "zone-boundary point k = (1, 0, 0)", "distance_to_the_next_conduction_band_eV": 0.59, "hole_mass_mₑ": 0.85, "hole_masses_by_direction_mₑ": {"at 11° from the normal to the ab plane": 0.39, "along b": 1.7, "at 11° from a": 2.8}, "hole_density_of_states_mass_mₑ": 1.6, "effective_density_of_valence_states_at_300_K_per_cm3": 5.3e+19, "valence_top_at": "near k = (0, 0.04, 0)", "distance_to_the_next_valence_band_eV": 0.28}, "ground_state": {"method": "r²SCAN", "program": "dft", "energy_above_hull_meV_per_atom": 60, "magnetic_order": "none"}, "notes_on_the_results": {"notes": ["The remaining notes are on the crystal's structure and ground state.", "The crystal lies 60 meV per atom above another structure of this formula, one from OQMD in space group Pnma."]}, "run_times": {"this_property": ["r²SCAN single point with band energies, 2 runs (10 atoms, 40 k-points): 13 s (bands at 1 k-point) and 18 s (bands at 69 k-points) on 4 vCPUs (Intel Xeon).", "r²SCAN single point with band energies, 4 runs (10 atoms, 40 k-points): from 6 s (bands at 258 k-points) to 12 s (bands at 320 k-points) on 16 vCPUs (AMD EPYC), summing to 35 s.", "BoltzTraP2, band interpolation and Boltzmann transport (10 atoms, 5 bands, 569 irreducible k-points): 7 s on 4 vCPUs (AMD EPYC).", "Together these used 12 vCPU-minutes."]}}